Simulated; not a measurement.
{"formula": "Fe2Rh6Pd", "space_group": "C2/m", "property": "magnetocrystalline anisotropy and orbital moments", "method": {"name": "r²SCAN with spin–orbit coupling, in the projected form, by second variation, summed by tetrahedra", "program": "dft", "known_error": "On 20 ferromagnetic metals in our tests, given their measured structures and orders, it had the measured easy direction for 16 and the anisotropy constant within a factor of two for 10, but another order can reverse its sign. r²SCAN has no unique form for spins that can tilt. On 60 random magnets with small cells, in the DFT code but with smearing, older PAW data and coarser k-meshes, the spin–orbit part in its multicollinear form, which we trust less, differed from the projected form's by a median of 21%, and had the other sign for 6. In the projected form, second variation came within 10% of self-consistent runs for 56 of the 58 of those that had both."}, "notes": ["In the calculated order, spins are parallel out to 3.81 Å, and opposed in all of the Fe–Fe pairs at 3.84 Å and in 1/3 at 4.62 Å. The real crystal's pattern can be another.", "The anisotropy is for 0 K, and includes the dipolar energy. We haven't tested the orbital moments against measurements.", "An element's sites are numbered as they come in the structure.", "The remaining notes are on the crystal's structure and ground state.", "r²SCAN puts the magnetic metals Cr, Fe and Co too low in energy beside many of their compounds, so one that has been made can seem unstable, most of all where that element is among its competing phases.", "r²SCAN can give a metal moments that are too large, or that the real one lacks, and can choose the wrong order."], "structure": {"cell": {"a": 8.417, "b": 3.805, "c": 8.034, "beta": 107.66}, "sites": [["Fe", "4i", 0.3311, 0, 0.7774], ["Rh", "4i", 0.0006, 0, 0.3342], ["Rh", "4i", 0.3321, 0, 0.4453], ["Rh", "4i", 0.3346, 0, 0.1161], ["Pd", "2a", 0, 0, 0]], "relaxed_in": "r²SCAN", "starting_structure": "a calculated one from the Alexandria database"}, "values": {"anisotropy_constant_MJ_per_m3": 0.95, "anisotropy_energy_meV_per_magnetic_atom": 0.36, "easy_axis": "[0.16 0 1]", "hard_axis": "[1 0 0.15]", "direction_is_clear_of_the_k_point_error": true, "orbital_moments_μB": {"spins along [0.16 0 1]": {"Fe": 0.061, "Rh1": 0.015, "Rh2": -0.004, "Rh3": -0.007}, "spins along b": {"Fe": 0.058, "Rh1": 0.01, "Rh2": 0.004, "Rh3": 0.0}}}, "ground_state": {"method": "r²SCAN", "program": "dft", "energy_above_hull_meV_per_atom": 67, "magnetic_order": "antiferromagnetic"}, "notes_on_the_results": {"notes": ["Spin–orbit coupling is added to the collinear state by second variation. In r²SCAN the spin moments within atomic spheres are Fe ±3.36, Rh1 ±0.24, Rh3 ±0.18 μB.", "The easiest direction is [0.16 0 1]. Spins along b cost 0.362 meV per magnetic atom more, and along [1 0 0.15], the hardest, 0.791. The barrier between the first two is K = 0.95 MJ/m³, to within about 0.10 from the k-points and how they are summed.", "In meV per magnetic atom, the energy along b less that along [0.16 0 1] is made of +0.380 from spin–orbit coupling in second variation with smearing, +0.064 from removing the smearing and −0.082 from the dipolar fields between the atoms (without a sample's shape). Half the change in each element's spin–orbit energy is Fe +0.060, Rh +0.286, Pd +0.015. That splits what two elements cause together equally between them, and would add up to the first part if second order were exact.", "Orbital moments are means over a site's atoms, projected on orthogonalised (Löwdin) atomic orbitals, in second variation, and positive where parallel to the atom's spin.", "The dipolar part is summed over the spin density of the run without spin–orbit coupling. It leaves out each atom's field on itself, taking an atom to be all the points that lie nearest to it.", "In its projected form, r²SCAN sees the spin density only along the direction that is being tested, so a tilt of the spins away from that direction has no exchange field.", "The finest k-mesh has 8,100 points. The directions' energies are summed on it by tetrahedra, which have no smearing but converge more slowly with the k-mesh. The density, the spin and orbital moments and the elements' shares have a Gaussian smearing of 0.1 eV. The PAW data and the cutoff, of 561 eV, are the defaults of the DFT code."]}, "run_times": {"this_property": ["r²SCAN single point (9 atoms, 300 k-points, spin-polarised): 38 s on 8 vCPUs (Intel Xeon).", "NumPy and SciPy, dipolar sum over the spin density: 4 s on 8 vCPUs (Intel Xeon).", "r²SCAN single point with force-theorem magnetic anisotropy, continued from the converged state, 3 runs (9 atoms, 300 k-points, spin-polarised): from 1.7 min to 19 min (8,100-point k-mesh for the non-self-consistent bands) on 8 vCPUs (Intel Xeon), summing to 28 min.", "Together these used 3.8 vCPU-hours."]}}